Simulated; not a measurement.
{"title": "Diffusion of Pd through hexagonal NbN, by Nb vacancies", "series": ["Guests in hexagonal NbN, on the Nb site", "Pd in conducting nitrides, on a metal's site"], "method": "Plane-wave PAW DFT in our DFT code, in a neutral periodic cell of the ideal crystal, of fixed size, at 0 K, with no zero-point energy or spin–orbit coupling. The learned potential PET-OMat-S 1.0 proposed starting structures, and gives none of the values. r²SCAN relaxed them with quicker settings: a 2×2×2 k-mesh, a smearing of 0.2 eV, coarser grids, larger cores for a host's late metals, and plane waves that fade out around 390 eV. r²SCAN's energies are single points at those structures, on a 6×6×6 mesh (interpolated from a coarser one) with that cutoff at 510 eV and a search for lower electronic and magnetic states, and are extrapolated from a smearing of 0.1 eV to none. PBEsol, RPBE and optB86b-vdW gave single points on the coarse mesh, with spin only where r²SCAN has moments and with those structures stretched to each one's own lattice, and take r²SCAN's correction for the mesh.", "search": "The potential found 11 forms and tried 57 paths between them. r²SCAN then made 12 relaxations, screened the saddles that could matter by single points, and made 8 climbing-image elastic bands, from bent starts. No saddle's vibrations were calculated. The search allows one vacancy, within 5.2 Å of the guest, and at most one host atom on a wrong site, so it leaves out clusters of vacancies. This is diffusion through the perfect lattice, while in a real film grain boundaries are often much faster.", "definitions": "The migration barrier is the highest saddle of the lowest path found on which the guest can travel without end, over the defect's lowest form. The pair has to travel as a whole, so the vacancy must also get round the guest, or leave it and come back. A binding energy is positive where the two attract. The activation energies are the highest saddle over the lone guest on its site, with and without the cost of making the vacancy, and hold at low temperature while few guests are paired. But where a vacancy costs less than the binding energy, most guests on these sites are paired in equilibrium, so the one with equilibrium vacancies counts from the pair, and equals the migration barrier. Clusters aren't allowed for. A guest that prefers another sort of site has to pay that difference too. A removed host atom goes to a reservoir at either of two limits. Each is where the host meets that pure element (body-centred cubic Nb; N₂ gas) or, if that comes first, where the other element's vacancies cost nothing. Each method has its own limits, which are named as in r²SCAN. These are outer bounds, which ignore antisites, the host's other compounds and any that the guest would form. A relaxation volume is by how much the defect would swell the crystal at a fixed shape (which the bulk modulus also assumes), and directions are on the conventional cell's three axes.", "known_errors": "Against measurements, the main method's activation energies with equilibrium vacancies, taken at a pure element's chemical potential or midway between the two and not at these records' narrower limits, were 51% off on average (2.25 eV, and at worst 101% too high, for Mo in MoSi₂) for 10 cases in TiC, ZrC, NbC, NiAl, MoSi₂, TiSi₂, CoSi₂ and TiN, and 9 were too high. That misses our mark for the values. The other functionals erred alike. The cell's size and the search's limits explain a part. The rest, which wasn't tested, is probably that real samples are off stoichiometry, and diffuse by clusters of defects or along boundaries. So diffusion in a real film may be many decades faster. The barrier wasn't checked apart from the other terms. In tests, a final mesh 1.6 times as dense moved 9 barriers by 0.01 eV on average (0.4% of their size, and 0.03 eV at most), and 21 vacancies' formation energies by 0.03 eV on average (1.4% of their size, and 0.13 eV at most). Cells of twice the size moved 14 barriers by 0.09 eV on average (3.0% of their size, and 0.39 eV at most), and 12 vacancies' formation energies by 0.07 eV on average (2.3% of their size, and 0.29 eV at most). VASP in our DFT code's place moved 7 barriers by 0.01 eV on average (0.3% of their size, and 0.02 eV at most), and 4 vacancies' formation energies by 0.01 eV on average (0.3% of their size, and 0.02 eV at most). The search can miss a lower path or form. Of 53 routes that a test searched again, twice as hard and with other potentials, 4 ended with a saddle or a resting form over 0.1 eV lower, and 2 with one that much higher, by up to 23% of the barrier. Binding energies are less sure in proportion. The denser mesh moved 7 of them by 0.03 eV on average (9% of their size, and 0.06 eV at most), and the larger cells moved 10 by 0.04 eV (10%, and 0.14 eV at most).", "host": {"name": "hexagonal NbN", "structure": "WC type", "space_group": "P-6m2 (187)", "r²SCAN lattice constants, Å": [2.953, 2.953, 2.876], "r²SCAN bulk modulus, GPa": 332, "supercell": "128 sites, at least 11.5 Å from their images", "formation energy, eV per atom": {"r²SCAN": -1.33, "PBEsol": -1.33, "RPBE": -0.95, "optB86b-vdW": -1.34}, "r²SCAN mean Bader charges, e": {"Nb": 1.59, "N": -1.59}, "r²SCAN chemical potentials, in eV from the pure elements'": {"Nb-rich": {"Nb": 0.0, "N": -2.66}, "N-rich": {"Nb": -2.66, "N": 0.0}}}, "values": {"migration barrier, eV": {"r²SCAN": 2.17, "PBEsol": 2.32, "RPBE": 2.13, "optB86b-vdW": 2.25}, "vacancy's formation energy, eV": {"against pure Nb": {"r²SCAN": 3.69, "PBEsol": 3.69, "RPBE": 3.07, "optB86b-vdW": 3.71}, "Nb-rich": {"r²SCAN": 3.69, "PBEsol": 3.69, "RPBE": 3.07, "optB86b-vdW": 3.71}, "N-rich": {"r²SCAN": 1.03, "PBEsol": 1.03, "RPBE": 1.17, "optB86b-vdW": 1.04}}, "activation energy with equilibrium vacancies, eV": {"Nb-rich": {"r²SCAN": 5.65, "PBEsol": 5.85, "RPBE": 4.98, "optB86b-vdW": 5.81}, "N-rich": {"r²SCAN": 3.0, "PBEsol": 3.19, "RPBE": 3.08, "optB86b-vdW": 3.14}}, "binding energy of the lowest pair, eV": {"r²SCAN": 0.21, "PBEsol": 0.15, "RPBE": 0.22, "optB86b-vdW": 0.16}, "activation energy at a fixed concentration of vacancies, eV": {"r²SCAN": 1.96, "PBEsol": 2.17, "RPBE": 1.91, "optB86b-vdW": 2.09}, "r²SCAN binding energy of a pair 5.11 Å apart, partly with the quicker settings, eV": -0.14, "the path's highest hop that moves the guest": {"in which": "the guest moves 3.07 Å", "its top over the lowest pair, eV": {"r²SCAN": 1.8, "PBEsol": 1.86, "RPBE": 1.73, "optB86b-vdW": 1.82}}, "directions": "That barrier is for travel within the (0 0 1) plane or any equivalent. A vacancy that goes further than 5.2 Å from the guest wasn't tried, and might open more directions at that barrier.", "migration barrier in all three dimensions (an upper bound), eV": {"r²SCAN": 3.26, "PBEsol": 3.25, "RPBE": 3.08, "optB86b-vdW": 3.2}, "agreement": "r²SCAN, PBEsol, RPBE and optB86b-vdW put the migration barrier from 2.13 to 2.32 eV, a spread of 9% of r²SCAN's value."}, "rates": {"about": "Each is log₁₀ of a rate in s⁻¹, as ν exp(−E/kT) with that functional's energy. ν is 4 THz, the frequency in a sine-shaped well of the limiting hop's r²SCAN height, length and mass. That leaves out the entropy and the number of equivalent hops, which can add two or more decades, and an error of 0.1 eV is 0.75 decades at 400 °C.", "one pair's passages over the highest saddle": {"100 °C": {"r²SCAN": -16.7, "PBEsol": -18.8, "RPBE": -16.1, "optB86b-vdW": -17.8}, "400 °C": {"r²SCAN": -3.6, "PBEsol": -4.8, "RPBE": -3.3, "optB86b-vdW": -4.2}, "800 °C": {"r²SCAN": 2.4, "PBEsol": 1.7, "RPBE": 2.6, "optB86b-vdW": 2.0}}}, "the lowest form, in r²SCAN": {"form": "The guest is on a site of Nb, 0.63 Å from its centre. Empty site: Nb (2.2 Å from the guest).", "guest's nearest atoms' distances, Å": {"N": [2.12, 2.12, 2.12]}, "guest's Bader charge, e": 0.24, "guest's Bader volume, Å³": 16.5, "guest's moment, μB": -0.01, "relaxation volume, Å³": -2.4, "atoms around the guest (x y z from it, Å)": "N -1.70 -0.98 0.79; N 0.00 1.96 0.79; N 1.70 -0.98 0.80; N -1.59 -0.92 -2.15; N 0.00 1.84 -2.15; N 1.59 -0.92 -2.15; Nb -1.44 2.56 -0.64; Nb -2.93 -0.03 -0.64; Nb 1.44 2.56 -0.64; Nb -1.49 -2.53 -0.64; Nb 2.94 -0.03 -0.64; Nb 1.50 -2.53 -0.64; Nb 0.00 0.00 -3.41; N -2.93 1.69 0.81; N 2.93 1.69 0.81; N 0.00 -3.39 0.81"}, "the highest saddle, in r²SCAN": {"on a hop in which": "an atom of Nb moves 2.67 Å", "that atom's nearest atoms' distances, Å": {"N": [1.94, 1.94]}, "guest's nearest atoms' distances, Å": {"N": [2.35, 2.35, 2.36, 2.36, 2.43, 2.44], "Nb": [2.83, 2.84, 2.84, 2.84, 2.88, 2.92, 2.92]}, "guest's Bader charge, e": 0.08, "guest's Bader volume, Å³": 15.3, "guest's moment, μB": 0.0, "relaxation volume, Å³": -1.1, "atoms around the guest (x y z from it, Å)": "N 0.10 1.80 -1.51; N -1.51 -0.99 -1.51; N 0.10 1.80 1.52; N -1.51 -0.99 1.52; N 1.57 -0.91 -1.62; N 1.57 -0.91 1.63; Nb 0.07 -0.04 -2.83; Nb 0.07 -0.04 2.84; Nb -1.34 2.50 0.00; Nb -2.84 -0.09 0.00; Nb 2.49 -1.44 0.01; Nb 1.58 2.45 0.01; Nb -1.34 -2.59 0.01"}, "path": {"about": "Energies here are r²SCAN's with the quicker settings, over form A, which is the lowest with the final ones. These hops can be repeated without end, and each round advances the guest by 2.56 Å along [1 -1 0] on average.", "forms": {"A": {"energy, eV": 0.0, "form": "The guest is on a site of Nb, 0.63 Å from its centre. Empty site: Nb (2.2 Å from the guest)."}, "B": {"energy, eV": 0.0, "form": "The guest is on a site of Nb, 0.06 Å from its centre. Empty site: Nb (3.0 Å from the guest)."}, "C": {"energy, eV": 1.83, "form": "The guest is on a site of Nb, 0.45 Å from its centre. Empty or shared sites: Nb (3.3 Å from the guest), Nb (3.3 Å from the guest). An atom of Nb (2.5 Å from the guest) lies off the sites, 2.03 Å from an atom of N."}}, "hops": [{"from": "B", "to": "C", "in which": "an atom of Nb moves 1.51 Å", "top, eV": 1.94}, {"from": "C", "to": "B", "in which": "an atom of Nb moves 1.51 Å", "top, eV": 1.94}, {"from": "B", "to": "B", "in which": "an atom of Nb moves 2.67 Å", "top, eV": 2.15}, {"from": "B", "to": "B", "in which": "the guest moves 3.07 Å", "top, eV": 1.76}]}, "run_times": ["r²SCAN relaxation of the perfect supercell, in our DFT code (128 atoms): 78 s on 16 vCPUs (AMD EPYC).", "r²SCAN single points at the full cutoff, on the fine mesh with a search for lower electronic states, and on the coarse mesh, in our DFT code, 2 runs (127 to 128 atoms): 542 to 914 s each on 16 vCPUs (AMD EPYC).", "single points in PBEsol, RPBE, optB86b-vdW, in our DFT code, 2 runs (127 to 128 atoms): 111 to 141 s each on 8 vCPUs (AMD EPYC).", "relaxations of a reference crystal or molecule in each functional, in our DFT code, 8 runs (1 to 2 atoms): 7 to 22 s each on 8 vCPUs (AMD EPYC, Intel Xeon).", "a search for forms and paths with the learned potential PET-OMat-S 1.0, which only proposes structures (127 atoms): 513 s on 8 vCPUs (Intel Xeon).", "a stretch of the search for the lowest path, which is many r²SCAN relaxations and elastic bands, in our DFT code (127 atoms): 230 s on one H100.", "r²SCAN single points at the full cutoff, on the fine mesh with a search for lower electronic states, and on the coarse mesh, in our DFT code, 7 runs (127 to 128 atoms): 35 to 148 s each on one H100.", "single points in PBEsol, RPBE, optB86b-vdW, in our DFT code, 2 runs (127 to 128 atoms): 11 to 101 s each on one H100.", "a search for single sites' forms with the learned potential PET-OMat-S 1.0, which only proposes structures, 2 runs (127 to 128 atoms): 77 to 329 s each on 4 vCPUs (AMD EPYC).", "r²SCAN relaxations of one site, in our DFT code, 2 runs (127 to 128 atoms): 106 s each on 8 vCPUs (AMD EPYC, AMD EPYC 9755)."]}